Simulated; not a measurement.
{"formula": "K3LiPb2Sn2", "space_group": "Cmcm", "property": "Bader charges", "method": {"name": "r²SCAN, with Bader's analysis of the density", "program": "our DFT code", "known_error": "In our tests on over 100 crystals, our DFT code's and VASP's mean charges of an element differed by 0.01 e in the median, and by about 0.3 e at most, in perchlorates, where our DFT code's match a calculation with all the electrons."}, "notes": ["A Bader charge is not an oxidation state: in a salt it's usually smaller, and in an alloy it also counts how the atoms share the space.", "Our own script averages the atoms' charges, and gives any maximum of the density on a bond between two like atoms of a non-metal or metalloid to those atoms.", "The values leave out spin–orbit coupling."], "caution": "The crystal's structure or ground state is in some doubt; see the notes after the results.", "values": {"mean_charges_e": {"K": 0.76, "Li": 0.86, "Pb": -0.72, "Sn": -0.85}, "mean_basin_volumes_Å3": {"K": 25.6, "Li": 4.3, "Pb": 52.3, "Sn": 50.3}}, "structure": {"cell": {"a": 7.049, "b": 15.855, "c": 10.248}, "sites": [["K", "4c", 0, 0.2234, 0.25], ["K", "8f", 0, 0.3919, 0.5433], ["Li", "4a", 0, 0, 0], ["Pb", "8f", 0, 0.1736, 0.6015], ["Sn", "8g", 0.2139, 0.9625, 0.25]], "relaxed_in": "r²SCAN", "starting_structure": "a calculated one, made by putting other elements into a structure from the Materials Project or the Crystallography Open Database and relaxing it with the learned potential PET-OMat"}, "ground_state": {"method": "r²SCAN", "program": "our DFT code", "energy_above_hull_meV_per_atom": 10, "magnetic_order": "none"}, "notes_on_the_results": {"notes": ["The remaining notes are on the crystal's structure and ground state.", "Spin–orbit coupling narrows the gap in r²SCAN little, if at all. In our tests on such compounds of Pb, Bi or Po, that gap was typically 20 to 30% narrower than HSE06's, which may itself be too wide."]}, "run_times": {"this_property": ["Our DFT code, r²SCAN single point with Bader charges (16 atoms, 72 k-points): 46 s on 4 vCPUs (Intel Xeon)."]}}